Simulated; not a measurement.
{"material": "amorphous Si₇₁K₂₉ oxide", "nominal_atomic_percent": {"K": 11.31, "O": 61.01, "Si": 27.68}, "how_its_cells_were_made": "The learned potential PET-MAD-S 1.6 cooled 6 melts of about 100 atoms (starting temperature 3500 to 4400 K) at 77 to 96 K/ps, with its pressure corrected to DFT's, to 45% of their starting temperature, and then to 300 K in a few ps. VASP, in r²SCAN+rVV10 without spin, then relaxed each glass's atoms and volume at 0 K. Springs kept the hot anions from pairing. So fast a quench leaves more disorder than a real glass has, and the composition may really crystallise or unmix.", "cell": "Number 6 of 6. One cell's values scatter about the glass's.", "atoms_in_the_cell": {"K": 12, "O": 62, "Si": 28}, "structure": {"method": "A learned potential's quench, last relaxed in r²SCAN+rVV10 by our DFT code.", "cubic_cell_side_angstrom": 11.875, "positions_angstrom": {"K": [[9.23, 2.88, 4.0], [8.26, 4.19, 0.45], [7.97, 0.94, 7.85], [3.35, 7.26, 11.18], [5.07, 10.53, 1.48], [1.91, 11.44, 11.79], [7.82, 7.4, 11.12], [11.27, 5.43, 5.7], [1.51, 9.14, 7.93], [9.38, 9.39, 1.64], [8.12, 4.66, 7.87], [6.48, 5.84, 2.91]], "O": [[1.15, 8.64, 5.1], [2.47, 0.89, 6.6], [5.07, 10.56, 4.4], [2.97, 3.17, 8.63], [10.43, 9.31, 8.36], [10.79, 9.94, 4.69], [4.92, 5.67, 5.6], [3.51, 3.53, 5.17], [7.06, 3.08, 2.46], [6.12, 3.37, 4.87], [2.39, 6.36, 5.28], [0.85, 9.92, 2.78], [4.5, 2.19, 3.14], [9.87, 3.11, 6.54], [10.38, 7.65, 3.6], [1.39, 2.63, 0.58], [7.88, 2.97, 9.76], [1.3, 5.24, 0.79], [3.36, 5.6, 7.72], [2.01, 1.68, 4.1], [5.79, 5.69, 0.17], [7.22, 11.08, 5.84], [5.98, 8.73, 5.79], [11.27, 1.55, 10.96], [2.77, 9.19, 1.03], [4.26, 11.74, 11.16], [5.92, 3.04, 11.55], [0.22, 8.35, 0.9], [1.0, 8.07, 10.19], [1.15, 11.25, 4.98], [10.41, 8.94, 10.97], [9.07, 6.95, 8.61], [6.58, 0.92, 3.99], [11.84, 1.49, 5.8], [7.4, 10.02, 0.09], [3.66, 8.5, 4.23], [3.6, 4.14, 0.24], [11.09, 6.43, 11.49], [8.11, 9.09, 7.29], [11.54, 11.09, 9.83], [2.51, 3.82, 2.67], [5.07, 0.67, 6.17], [3.86, 7.99, 6.66], [6.3, 10.93, 9.62], [10.98, 5.56, 2.23], [8.91, 10.9, 9.93], [0.49, 3.23, 7.59], [3.96, 11.69, 8.51], [10.16, 7.83, 6.26], [0.82, 3.64, 10.12], [10.98, 3.91, 0.24], [5.64, 1.53, 9.44], [10.72, 1.24, 8.25], [1.25, 1.25, 9.2], [4.74, 4.73, 9.82], [5.16, 3.75, 7.33], [8.36, 8.99, 4.68], [7.39, 0.78, 11.24], [9.08, 5.4, 4.07], [8.66, 6.78, 1.73], [1.75, 7.43, 2.84], [3.57, 10.36, 6.36]], "Si": [[7.4, 9.46, 5.91], [3.66, 6.44, 6.35], [0.15, 2.91, 11.42], [6.77, 2.13, 10.48], [10.26, 10.04, 9.78], [1.5, 8.72, 1.82], [6.1, 2.42, 3.48], [7.47, 11.07, 10.79], [1.44, 2.85, 8.84], [4.97, 0.05, 9.78], [3.79, 11.86, 6.93], [2.26, 3.95, 1.08], [3.14, 2.8, 3.76], [5.95, 11.74, 5.04], [2.26, 7.69, 4.34], [11.54, 5.38, 0.75], [0.5, 9.95, 4.35], [4.44, 9.24, 5.49], [11.11, 2.31, 7.02], [4.95, 4.04, 5.73], [9.41, 8.17, 7.71], [11.6, 0.79, 9.54], [9.92, 8.56, 4.83], [5.08, 4.42, 11.44], [9.63, 6.31, 2.89], [1.41, 0.9, 5.38], [11.72, 7.94, 11.24], [4.09, 4.31, 8.43]]}}, "density": {"method": "The volume that VASP's r²SCAN+rVV10 gave after the learned potential's quench.", "known_error": "It was 4% from the measured density (root mean square) in 45 oxide glasses and dense films.", "g_per_cm3": 2.23}, "thermal_conductivity": {"method": "Calculated by the harmonic theory of Allen and Feldman, in r²SCAN+rVV10 without spin, by our plane-wave PAW DFT code. That relaxed the cell's atoms again at its volume, to 0.003 eV/Å, and found its force constants by perturbation theory, at 500 eV and Γ. They were interpolated to 4×4×4 wavevectors, with the long-ranged forces of the Born charges. A mode's diffusivity sums its couplings to the others by the heat flux, and we gave that sum's delta function a Gaussian's standard deviation of 1.3 meV, which is four spacings of the lower half of the modes. The modes have Bose–Einstein statistics, and the structure is frozen at every temperature. Anharmonicity, the long free paths of sound waves, any electrons' heat and a film's interfaces are left out.", "known_error": "It usually reads low, and it failed its check on films. For about 55 bulk oxide glasses at room temperature, it gave a median 0.8 of the measured value, and 0.65 to 1.1 for eight in ten. About a quarter of those were measured as diffusivities, which we multiplied by our own heat capacities. For 19 oxide and nitride films the median was 0.8 too, but that range was 0.5 to 1.6, and it predicted the changes between one laboratory's films no better than assuming none. In–Zn and In–Ga–Zn oxides read 0.45 to 0.75, and no oxide of Hf or Zr could be checked. Other temperatures are nearly unchecked, and the cold values can be much lower still, as Si₃N₄'s was at 100 K.", "at_300_k_w_per_m_k": 0.619, "along_x_y_and_z_at_300_k_w_per_m_k": [0.553, 0.656, 0.648], "by_temperature_w_per_m_k": {"100 K": 0.348, "150 K": 0.451, "200 K": 0.524, "250 K": 0.578, "300 K": 0.619, "400 K": 0.678, "500 K": 0.716, "600 K": 0.741}}, "dielectric_response": {"method": "Perturbation theory in r²SCAN+rVV10 by our DFT code, on a shifted 2×2×2 mesh, with the ions' part from the harmonic modes at Γ. One soft mode can dominate that part in a cell.", "known_error": "These weren't themselves checked against measurements. In 356 oxide cells both constants were a median 2% above those of a method in VASP, whose static constant erred by about 25% against measured oxides. That one was 1.6 to 1.8 times too high for five of nine films with much La or Zr, and only 0.4 to 0.6 of the four highest measured constants, those of Nb₂O₅, SrTa₂O₆, LaLuO₃ and a bismuth borate.", "electronic_dielectric_constant": 2.14, "static_dielectric_constant": 5.61, "mean_born_charges_e": {"K": 1.16, "O": -1.59, "Si": 3.01}}, "run_times": ["r²SCAN+rVV10 relaxation, perturbation theory with a field and Allen–Feldman sums in our DFT code (102 atoms): 571 s on 16 vCPUs (AMD EPYC)."]}